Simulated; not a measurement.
{"formula": "Y2Se3", "space_group": "Fddd", "property": "Bader charges", "method": {"name": "r²SCAN+rVV10, with Bader's analysis of the density", "program": "our DFT code", "known_error": "In our tests on over 100 crystals, our DFT code's and VASP's mean charges of an element differed by 0.01 e in the median, and by about 0.3 e at most, in perchlorates, where our DFT code's match a calculation with all the electrons."}, "notes": ["A Bader charge is not an oxidation state: in a salt it's usually smaller, and in an alloy it also counts how the atoms share the space.", "Our own script averages the atoms' charges, and gives any maximum of the density on a bond between two like atoms of a non-metal or metalloid to those atoms.", "The remaining notes are on the crystal's structure and ground state.", "The gap in r²SCAN+rVV10 is typically 20 to 30% too narrow, by our tests."], "structure": {"origin_choice": 2, "cell": {"a": 8.176, "b": 11.46, "c": 24.404}, "sites": [["Y", "16g", 0.125, 0.125, 0.0409], ["Y", "16g", 0.125, 0.125, 0.3779], ["Se", "16e", 0.368, 0.125, 0.125], ["Se", "32h", 0.1178, 0.3729, 0.2063]], "relaxed_in": "r²SCAN+rVV10", "starting_structure": "a calculated one from the Materials Project"}, "values": {"mean_charges_e": {"Y": 1.96, "Se": -1.31}, "mean_basin_volumes_Å3": {"Y": 15.1, "Se": 37.4}}, "ground_state": {"method": "r²SCAN+rVV10", "program": "our DFT code", "energy_above_hull_meV_per_atom": 0, "magnetic_order": "none"}, "run_times": {"this_property": ["Our DFT code, r²SCAN+rVV10 single point with Bader charges (20 atoms, 96 k-points): 25 s on 16 vCPUs (AMD EPYC)."]}}